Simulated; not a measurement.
{"formula": "KCdScCl6", "space_group": "P-31c", "property": "electric field gradients and quadrupole couplings", "method": {"name": "r²SCAN+rVV10", "program": "dft", "known_error": "In our tests on 74 crystals, 83 quadrupole couplings of various elements lay typically 10% from the measured ones, and within 25% four times in five, though small ones can be far off."}, "notes": ["The gradients are for atoms at rest. Vzz is the tensor's principal value of largest size. A coupling is the size of eQVzz/h, for the isotope's tabulated quadrupole moment Q (Stone, IAEA, INDC(NDS)-0833, 2021).", "The remaining notes are on the crystal's structure and ground state.", "The gap of a halide in r²SCAN+rVV10 is typically 25 to 35% too narrow, by our tests."], "values": {"sites": {"K": {"Vzz_1e21_V_per_m2": -0.41, "asymmetry": 0.0, "isotope": "39K", "quadrupole_coupling_size_MHz": 0.593, "highest_NQR_line_MHz": 0.296}, "Cd": {"Vzz_1e21_V_per_m2": 0.87, "asymmetry": 0.0}, "Sc": {"Vzz_1e21_V_per_m2": -0.188, "asymmetry": 0.0, "isotope": "45Sc", "quadrupole_coupling_size_MHz": 0.999, "highest_NQR_line_MHz": 0.214}, "Cl": {"Vzz_1e21_V_per_m2": -6.09, "asymmetry": 0.48, "Vzz_axis": "at 87° to its shortest bond (to Sc)", "isotope": "35Cl", "quadrupole_coupling_size_MHz": 12.0, "highest_NQR_line_MHz": 6.24}}}, "structure": {"cell": {"a": 6.664, "c": 13.168}, "sites": [["K", "2b", 0, 0, 0], ["Cd", "2c", "1/3", "2/3", 0.25], ["Sc", "2d", "2/3", "1/3", 0.25], ["Cl", "12i", 0.0149, 0.3783, 0.6395]], "relaxed_in": "r²SCAN+rVV10", "starting_structure": "a calculated one from the Alexandria database"}, "ground_state": {"method": "r²SCAN+rVV10", "program": "dft", "energy_above_hull_meV_per_atom": 10, "magnetic_order": "none"}, "notes_on_the_results": {"notes": ["By Löwdin's projections, Cl's p orbital along the axis of Vzz holds 1.92 electrons, and the two across it 1.84 each on average. These counts move charge from anions to cations, so they compare only between sites with like neighbours, and to about 0.03 electron. In our tests an imbalance of under 0.2 electron followed the gradient poorly."]}, "run_times": {"this_property": ["r²SCAN+rVV10 single point with electric field gradients (18 atoms, 108 k-points): 17 s on 16 vCPUs (Intel Xeon).", "r²SCAN+rVV10 single point (18 atoms, 108 k-points): 27 s on 16 vCPUs (Intel Xeon).", "Together these used 12 vCPU-minutes."]}}